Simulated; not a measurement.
{"material": "amorphous SiO₂/largely crystalline HfO₂ with an oxide layer of 50% Ca and 50% Dy", "family": "dipole layers between amorphous silica and largely crystalline hafnia", "design": {"dopant": "Ca", "codopant": "Dy", "share": 50}, "added_cations_1e14_per_cm2": {"Ca": 3.63, "Dy": 3.63}, "method": "Learned potentials made this structure. NEP89 quenched the two films, and PET-MAD relaxed them, and then, with every mass set to 25 u, melted the middle of the stack at 5000 K, held it at 3200 K for 4.5 ps, cooled it to 1400 K in 9 ps and then to 100 K, and relaxed it. r²SCAN in our DFT code at 500 eV (PAW, Γ point, dipole correction) then relaxed it for up to 12 steps, towards 0.12 eV/Å. Atoms tagged 0 stayed where the potentials put them, and those tagged 2 moved as one body. The undoped stacks' and crystalline oxides' values were calculated beforehand in our DFT code, with the same PAW files. A threshold shift is the vacuum step of a blank, which is the same stack with a layer of HfO₂, less this stack's. The learned potential is poor for open 4f shells, so it melted Y in place of Dy, and only the DFT relaxation tells the two apart. There Dy is trivalent, with its 4f electrons held in the core, so their levels are left out of the gap.", "check_against_measurements": "This method missed its check: for six elements, differences between mean shifts were 0.32 V off, where 0.25 was allowed and predicting no change gives 0.44. That supports a large change's direction, and not its size. The other quantities are unchecked. No measured shift was compared for Ca. Measured with Dy alone, in other stacks: about −0.25 V from a 1 nm cap, of which an unknown share reached the interface (Van Elshocht et al., Journal of Vacuum Science and Technology B 27, 209, 2009).", "limits": "There is no silicon channel, gate metal or fixed charge, and the layer was put at the interface by hand. The potentials have no explicit long-range electrostatics. PET-MAD's energies favour large dipoles more than r²SCAN's do, so it probably exaggerates differences between layers. The slab's free faces can set its gap. The melt's height is fixed by an assumed volume for each oxide, which the added thickness mostly repeats.", "note": "This is one small glass. Its step scatters from glass to glass by 0.6 to 1.2 V, depending on the layer, so only the mean of many is a prediction. A state's shares are as our DFT code divides it among the atoms, and another division would give other shares.", "caution": "Some of these results are doubtful; see the notes after them.", "zero_of_the_shifts": "The blank only adds HfO₂ to HfO₂, which should shift nothing, yet its vacuum step lies 0.26 ± 0.05 V from that of the stack with no layer, for an unknown cause. So the zero of these shifts is unsure by about that much, and those from the blank were mostly more negative than the measured ones.", "threshold_shift_of_all_cells_V": {"mean": -0.68, "standard_error": 0.082, "cells": 128, "mean_from_the_stack_with_no_layer": -0.415}, "r2SCAN": {"vacuum_step_hafnia_less_silica_eV": 0.259, "slab_gap_eV": 3.513, "highest_filled_state_shares": {"O": 0.95, "Si": 0.0, "Hf": 0.02, "Dy": 0.02, "Ca": 0.0}, "lowest_empty_state_shares": {"O": 0.69, "Si": 0.29, "Hf": 0.0, "Dy": 0.0, "Ca": 0.02}, "threshold_shift_V": -1.844, "largest_force_left_eV_per_angstrom": 0.233, "dopants": {"Ca": {"effective_coordination_number": 5.07, "oxygen_bond_angstrom": 2.364, "share_of_its_oxygens_on_Si": 0.61, "share_of_its_oxygens_on_Hf": 0.52}, "Dy": {"effective_coordination_number": 5.63, "oxygen_bond_angstrom": 2.292, "share_of_its_oxygens_on_Si": 0.41, "share_of_its_oxygens_on_Hf": 0.64}}, "Si_O_Si_bridges": 42, "oxygens_on_one_Si": 12, "O_O_bonds": 0}, "structure_from_the_learned_potentials": {"cell_angstrom": [10.5, 10.5, 29.0], "elements": "O O Si O O O O Si O O O Si O O O Si O Si Si O O O O O O O Si O Si Si O O O Si O O Si O Si O Si O O O O Si O O Si O Si O O O O Si O O Si O O Si Si O O Si Si O Si Si O O O Hf O Hf O Hf Hf Hf Hf Hf O O O O O Hf O O O O O O O Hf O Hf O Hf O Hf O O Hf O Hf O Hf O O O Hf O O O O Hf O O O O O Hf O Hf Hf O O O Hf O Hf O O O O Hf O Hf O O O O O Dy O Ca Ca Ca Dy O O O O Dy O O Dy Ca O O", "tags": "011101100111100111110100110110010101000001100110000011000111101100001101111222121222221211121211222122211122121111222122121211211211111122222121111111111111111111", "positions_angstrom": [[8.967, 6.445, 8.259], [7.846, 1.339, 12.512], [0.508, 4.773, 11.378], [5.011, 6.668, 9.908], [9.405, 0.626, 8.145], [1.594, 0.675, 15.684], [0.04, 4.214, 12.815], [9.169, 3.607, 6.39], [5.308, 5.463, 5.431], [3.766, 2.734, 13.364], [7.31, 9.205, 12.404], [7.698, 7.692, 12.056], [3.897, 7.525, 12.046], [7.286, 8.563, 8.023], [1.901, 3.538, 7.672], [0.808, 2.041, 16.023], [8.276, 0.033, 10.356], [2.002, 4.291, 9.085], [9.645, 10.338, 9.533], [2.633, 9.458, 9.639], [4.008, 9.13, 7.512], [3.537, 4.788, 9.22], [6.119, 5.39, 7.864], [0.86, 5.498, 8.932], [3.042, 0.809, 11.243], [6.271, 1.033, 14.581], [3.455, 10.267, 8.507], [10.054, 5.068, 15.199], [1.876, 10.206, 10.96], [6.698, 5.622, 6.312], [3.082, 10.198, 5.35], [0.479, 0.306, 10.334], [2.336, 0.606, 7.683], [7.293, 0.124, 11.642], [7.866, 4.524, 5.965], [1.158, 2.963, 14.731], [9.377, 0.523, 6.518], [7.292, 7.122, 5.956], [1.704, 3.716, 6.069], [3.676, 7.601, 5.216], [1.979, 0.696, 6.088], [1.641, 9.04, 11.99], [8.784, 7.207, 13.127], [3.804, 6.419, 7.396], [4.608, 0.813, 9.03], [4.725, 3.444, 12.36], [5.719, 0.323, 11.295], [8.884, 2.026, 6.066], [8.414, 7.812, 8.933], [9.402, 3.874, 7.975], [4.685, 5.792, 8.587], [0.396, 0.261, 5.941], [1.471, 3.7, 10.499], [1.25, 6.147, 11.679], [2.661, 4.949, 5.506], [9.754, 5.168, 8.88], [0.123, 4.007, 5.708], [8.153, 3.001, 14.498], [7.065, 2.137, 13.723], [4.464, 5.004, 12.006], [7.958, 7.54, 10.448], [7.172, 8.71, 6.389], [0.749, 4.466, 14.319], [4.769, 2.746, 10.858], [8.358, 9.813, 6.02], [4.127, 9.036, 5.895], [3.829, 6.07, 5.813], [2.122, 2.226, 5.513], [4.975, 6.464, 11.593], [4.53, 1.186, 10.641], [5.762, 9.239, 5.723], [9.751, 8.762, 9.089], [0.31, 9.532, 20.135], [5.408, 2.408, 17.868], [3.552, 7.01, 19.523], [3.799, 9.441, 22.249], [0.298, 5.559, 23.729], [2.046, 1.604, 23.352], [9.073, 7.63, 15.224], [7.295, 4.197, 22.259], [5.219, 5.708, 19.641], [2.048, 6.856, 23.357], [9.038, 5.607, 21.778], [7.3, 8.004, 23.784], [9.035, 0.356, 21.766], [0.297, 8.002, 23.78], [3.889, 9.709, 20.12], [0.297, 4.193, 22.254], [7.461, 9.223, 20.088], [8.914, 0.073, 18.31], [3.346, 1.735, 19.109], [5.55, 8.326, 21.968], [5.966, 7.268, 18.649], [2.046, 5.606, 21.774], [0.533, 7.691, 14.873], [6.546, 6.624, 16.797], [7.295, 2.752, 23.782], [7.297, 9.442, 22.249], [9.044, 3.08, 21.965], [9.38, 8.657, 19.067], [9.046, 8.326, 21.965], [0.296, 9.442, 22.251], [7.292, 0.31, 23.723], [10.331, 6.877, 19.622], [0.979, 9.289, 16.101], [0.653, 1.657, 19.632], [9.043, 1.606, 23.351], [5.545, 3.08, 21.968], [2.11, 0.12, 19.555], [5.548, 5.608, 21.776], [4.224, 2.709, 16.36], [6.869, 1.557, 19.677], [9.006, 5.15, 19.563], [4.632, 6.484, 16.213], [3.799, 0.307, 23.722], [2.049, 3.077, 21.963], [0.297, 2.75, 23.775], [8.972, 1.522, 19.613], [5.544, 0.357, 21.764], [3.798, 8.001, 23.78], [7.162, 4.743, 20.216], [2.047, 8.327, 21.965], [5.336, 4.488, 18.05], [5.549, 6.856, 23.362], [7.328, 8.382, 16.247], [1.943, 3.206, 19.122], [5.545, 1.602, 23.352], [7.636, 5.863, 15.306], [3.542, 4.387, 20.162], [0.289, 0.309, 23.722], [5.845, 10.322, 19.652], [7.085, 2.322, 16.965], [1.804, 6.186, 19.762], [5.438, 0.156, 17.764], [2.121, 5.341, 14.447], [1.95, 9.473, 17.947], [7.294, 5.56, 23.74], [9.046, 6.857, 23.361], [3.794, 2.749, 23.782], [3.797, 4.193, 22.256], [2.044, 0.354, 21.769], [9.982, 8.206, 17.249], [3.797, 5.559, 23.731], [8.266, 5.778, 17.86], [6.46, 6.622, 12.231], [7.883, 0.29, 16.194], [2.078, 5.153, 18.109], [3.946, 8.396, 17.483], [3.844, 1.12, 14.828], [2.34, 7.35, 10.312], [2.276, 7.489, 13.643], [2.811, 8.78, 15.38], [1.529, 2.879, 17.221], [9.755, 1.858, 16.339], [9.567, 4.887, 10.491], [3.346, 4.709, 16.294], [9.08, 3.292, 18.757], [9.449, 9.648, 15.176], [8.617, 3.845, 16.482], [8.168, 4.914, 13.332], [0.503, 4.41, 20.164], [6.274, 3.373, 12.926]]}, "structure_after_r2SCAN": {"cell_angstrom": [10.5, 10.5, 29.0], "elements": "O O Si O O O O Si O O O Si O O O Si O Si Si O O O O O O O Si O Si Si O O O Si O O Si O Si O Si O O O O Si O O Si O Si O O O O Si O O Si O O Si Si O O Si Si O Si Si O O O Hf O Hf O Hf Hf Hf Hf Hf O O O O O Hf O O O O O O O Hf O Hf O Hf O Hf O O Hf O Hf O Hf O O O Hf O O O O Hf O O O O O Hf O Hf Hf O O O Hf O Hf O O O O Hf O Hf O O O O O Dy O Ca Ca Ca Dy O O O O Dy O O Dy Ca O O", "tags": "011101100111100111110100110110010101000001100110000011000111101100001101111222121222221211121211222122211122121111222122121211211211111122222121111111111111111111", "positions_angstrom": [[8.967, 6.445, 8.259], [7.787, 1.355, 12.39], [0.491, 4.719, 11.41], [4.998, 6.67, 9.892], [9.405, 0.626, 8.145], [1.23, 0.705, 15.171], [0.044, 4.125, 12.849], [9.169, 3.607, 6.39], [5.308, 5.463, 5.431], [3.591, 2.789, 13.405], [7.269, 9.182, 12.37], [7.643, 7.665, 12.029], [3.842, 7.545, 11.983], [7.286, 8.563, 8.023], [1.901, 3.538, 7.672], [0.539, 1.915, 15.988], [8.219, -0.025, 10.304], [1.999, 4.286, 9.092], [9.618, 10.327, 9.527], [2.603, 9.46, 9.618], [4.008, 9.13, 7.512], [3.541, 4.77, 9.202], [6.119, 5.39, 7.864], [0.86, 5.498, 8.932], [3.005, 0.768, 11.258], [6.194, 0.958, 14.434], [3.455, 10.267, 8.507], [9.792, 5.324, 15.044], [1.829, 10.185, 10.944], [6.698, 5.622, 6.312], [3.082, 10.198, 5.35], [0.441, 0.31, 10.329], [2.336, 0.606, 7.683], [7.241, 0.093, 11.594], [7.866, 4.524, 5.965], [0.962, 3.304, 15.227], [9.377, 0.523, 6.518], [7.292, 7.122, 5.956], [1.704, 3.716, 6.069], [3.676, 7.601, 5.216], [1.979, 0.696, 6.088], [1.576, 8.996, 11.938], [8.689, 7.123, 13.093], [3.804, 6.419, 7.396], [4.608, 0.813, 9.03], [4.576, 3.444, 12.382], [5.662, 0.282, 11.275], [8.884, 2.026, 6.066], [8.414, 7.812, 8.933], [9.402, 3.874, 7.975], [4.685, 5.792, 8.587], [0.396, 0.261, 5.941], [1.46, 3.676, 10.493], [1.208, 6.105, 11.685], [2.661, 4.949, 5.506], [9.754, 5.168, 8.88], [0.123, 4.007, 5.708], [8.089, 2.982, 14.348], [6.987, 2.093, 13.628], [4.373, 5.008, 11.983], [7.937, 7.512, 10.429], [7.172, 8.71, 6.389], [0.579, 4.626, 14.365], [4.646, 2.728, 10.886], [8.358, 9.813, 6.02], [4.127, 9.036, 5.895], [3.829, 6.07, 5.813], [2.122, 2.226, 5.513], [4.902, 6.459, 11.564], [4.482, 1.165, 10.646], [5.762, 9.239, 5.723], [9.756, 8.752, 9.08], [0.028, 9.312, 19.952], [5.197, 2.249, 17.765], [3.175, 6.789, 19.159], [3.465, 9.275, 22.089], [-0.036, 5.393, 23.568], [1.712, 1.438, 23.192], [8.984, 7.446, 15.215], [6.961, 4.031, 22.099], [4.906, 5.555, 19.471], [1.714, 6.69, 23.197], [8.704, 5.441, 21.617], [6.966, 7.838, 23.623], [8.701, 0.19, 21.605], [-0.037, 7.836, 23.619], [3.55, 9.483, 19.933], [-0.037, 4.027, 22.094], [7.132, 9.107, 19.923], [8.682, -0.074, 18.177], [3.131, 1.566, 19.223], [5.216, 8.16, 21.808], [5.673, 7.114, 18.517], [1.712, 5.44, 21.613], [0.446, 7.72, 14.711], [6.28, 6.538, 16.642], [6.961, 2.586, 23.621], [6.963, 9.276, 22.089], [8.71, 2.914, 21.805], [9.109, 8.476, 18.876], [8.712, 8.16, 21.805], [-0.038, 9.276, 22.09], [6.958, 0.144, 23.563], [10.038, 6.674, 19.442], [0.77, 9.34, 15.857], [0.29, 1.481, 19.725], [8.709, 1.44, 23.191], [5.212, 2.914, 21.807], [1.803, -0.028, 19.41], [5.215, 5.442, 21.615], [3.914, 2.481, 16.316], [6.547, 1.416, 19.485], [8.686, 4.973, 19.43], [4.36, 6.428, 16.043], [3.465, 0.141, 23.562], [1.715, 2.911, 21.802], [-0.036, 2.584, 23.614], [8.71, 1.354, 19.524], [5.21, 0.191, 21.603], [3.464, 7.835, 23.619], [6.826, 4.565, 20.034], [1.714, 8.161, 21.805], [5.0, 4.349, 17.872], [5.215, 6.69, 23.201], [7.185, 8.244, 16.155], [1.659, 2.958, 19.11], [5.211, 1.436, 23.192], [7.322, 5.655, 15.202], [3.206, 4.278, 20.008], [-0.045, 0.143, 23.562], [5.509, 10.189, 19.514], [6.823, 2.268, 16.776], [1.488, 5.921, 19.552], [5.165, 0.021, 17.598], [1.978, 5.426, 14.42], [1.692, 9.508, 17.696], [6.96, 5.394, 23.579], [8.712, 6.691, 23.201], [3.46, 2.583, 23.621], [3.463, 4.027, 22.096], [1.71, 0.188, 21.609], [9.854, 8.069, 17.102], [3.463, 5.393, 23.571], [7.997, 5.676, 17.726], [6.388, 6.615, 12.187], [7.676, 0.144, 16.098], [1.709, 4.738, 17.915], [3.667, 8.328, 17.365], [3.628, 0.942, 14.739], [2.227, 7.35, 10.315], [2.292, 7.502, 13.644], [2.716, 8.981, 15.193], [1.28, 2.076, 17.403], [9.465, 1.739, 16.183], [9.566, 4.845, 10.486], [3.168, 4.535, 16.19], [8.782, 3.124, 18.616], [9.256, 9.532, 15.088], [8.361, 3.756, 16.367], [8.004, 4.885, 13.224], [0.174, 4.224, 20.022], [6.132, 3.326, 12.902]]}, "notes_on_the_results": {"known_limit": "Where our DFT code holds a lanthanide's 4f shell in the core, it uses pslibrary's PAW files with an added f projector. That projector was set by agreement with VASP, so a repeat in VASP isn't wholly independent. "}, "run_times": ["melt and quench of 2 cells with the learned potential PET-MAD, 64 runs (162 atoms): 2,986 to 5,353 s each on 4 vCPUs (AMD EPYC, Intel Xeon).", "r²SCAN relaxation in our DFT code, 128 runs (162 atoms): 137 to 1,012 s each on 16 vCPUs (AMD EPYC, Intel Xeon).", "HSE06 single point in our DFT code, 4 runs (162 atoms): 480 to 729 s each on 16 vCPUs (AMD EPYC)."]}